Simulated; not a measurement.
{"formula": "Ca2GeS4", "space_group": "P2_1", "property": "relaxed structure and formation energy", "method": {"name": "r²SCAN", "program": "dft", "known_error": "On compounds other than oxides and halides in our tests, it missed measured formation enthalpies by 0.06 eV per atom and volumes by 1.6% on average. Its competing phases and elements may have used any of our builds. Put on one zero, their energies agreed within 0.13 meV per atom in nine of ten, but about one magnetic run in fifty ended in another state."}, "notes": ["A learned potential took the relaxation's first steps, and DFT finished it. No distortion of lower symmetry was looked for, except any that an order of spins or orbitals brings, so the crystal may be unstable against one.", "The hull is built from a list of measured and predicted phases of these elements, in the same method. Most of those were relaxed by a learned potential and then loosely by DFT, which in a few left the potential's cell as it was.", "A label such as Ca1 counts that element's sites, in the structure's order.", "The formation energy is relative to fcc Ca, diamond Ge and orthorhombic S₈.", "The gap in r²SCAN is typically 20 to 30% too narrow, by our tests."], "structure": {"cell": {"a": 6.539, "b": 6.745, "c": 7.68, "beta": 107.41}, "sites": [["Ca", "2a", 0.2194, 0, 0.0525], ["Ca", "2a", 0.2513, 0.0196, 0.5621], ["Ge", "2a", 0.241, 0.4651, 0.8083], ["S", "2a", 0.0112, 0.7327, 0.2608], ["S", "2a", 0.0338, 0.7311, 0.7533], ["S", "2a", 0.4304, 0.4073, 0.0927], ["S", "2a", 0.44, 0.4196, 0.6246]], "relaxed_in": "r²SCAN", "before_relaxation": {"source": "a calculated one from the Open Quantum Materials Database", "space_group": "P2_1", "cell": {"a": 6.572, "b": 6.745, "c": 7.716, "beta": 107.37}, "sites": [["Ca", "2a", 0.22, 0, 0.053], ["Ca", "2a", 0.2502, 0.0225, 0.5619], ["Ge", "2a", 0.2428, 0.466, 0.8092], ["S", "2a", 0.0119, 0.7326, 0.2605], ["S", "2a", 0.0326, 0.7332, 0.7534], ["S", "2a", 0.4337, 0.4059, 0.094], ["S", "2a", 0.4418, 0.4184, 0.6244]]}}, "values": {"formation_energy_eV_per_atom": -1.551, "energy_above_hull_meV_per_atom": 58, "cohesive_energy_eV_per_atom": 4.39, "band_gap_eV": 2.85, "gap_is_direct": true, "least_direct_gap_eV": 2.85, "density_g_per_cm3": 2.89, "volume_Å3_per_atom": 23.09, "magnetic_order": "none", "dimensions_of_bonding": 3, "is_polar": true, "nearest_neighbours_Å": {"Ge–S": 2.2, "Ca–S": 2.85}, "neighbours": {"Ca1 and Ca2": "7 S at 2.85 to 3.06 Å", "Ge": "4 S (1 at 2.20, 2 at 2.21 and 1 at 2.22 Å) [GeS₄ tetrahedron, angles 99 to 118°]", "S1 and S2": "1 Ge at 2.21 to 2.22 Å and 4 Ca at 2.87 to 3.06 Å", "S3 and S4": "1 Ge at 2.20 to 2.21 Å and 3 Ca at 2.85 to 3.05 Å"}, "shortest_distances_of_other_pairs_Å": {"Ca–Ge": 3.38, "Ca–Ca": 3.84}, "lowest_mixture_of_other_formulas": [{"formula": "CaS", "space_group": "Fm-3m", "share_of_atoms": 0.571, "formation_energy_eV_per_atom": -2.461, "structure_is_from": "the Materials Project"}, {"formula": "GeS2", "space_group": "P2_1/c", "share_of_atoms": 0.429, "formation_energy_eV_per_atom": -0.402, "structure_is_from": "the Materials Project"}], "energy_above_that_mixture_meV_per_atom": 28}, "measured": ["Measured on Ca2GeS4 (orthorhombic, Pnma): density 2.66 g/cm³ (calculated from X-ray cell).", "Measured on Ca2GeS4 (orthorhombic, Pnma): density 2.58 g/cm³."], "notes_on_the_results": {"notes": ["Through its 7 S, Ca1 shares faces with 2 Ca, edges with 2 Ca and 3 Ge, and corners with 8 Ca and 1 Ge. Through its 7 S, Ca2 shares faces with 2 Ca, edges with 2 Ca and 2 Ge, and corners with 8 Ca and 3 Ge. Through its 4 S, Ge shares edges with 5 Ca, and corners with 4 Ca.", "The crystal lies 58 meV per atom above another structure of this formula, one from the Materials Project in space group Pnma. That structure has a formation energy of −1.609 eV per atom and 25.3 Å³ per atom, and is listed with 28 atoms in its primitive cell. On its own mesh of k-points, that structure's gap is 3.0 eV in r²SCAN. The Materials Project or the COD lists a sample in that space group.", "No moments survive from a start with parallel spins.", "The band gap is direct, at Γ."]}, "run_times": {"relaxation_and_ground_state": ["The learned potential PET-MAD, first guess at the structure, which DFT may not use (14 atoms): 13 s on 4 vCPUs (AMD EPYC).", "r²SCAN single point, 2 runs (14 atoms): 14 s (30 k-points, spin-polarised) and 21 s (120 k-points) on 4 vCPUs (AMD EPYC).", "r²SCAN relaxation (14 atoms, 30 k-points, 6 steps): 9 s on 16 vCPUs (AMD EPYC).", "r²SCAN single point with band energies (14 atoms, 30 k-points, bands at 75 k-points): 16 s on 16 vCPUs (AMD EPYC).", "r²SCAN single point with band energies (14 atoms, 30 k-points, bands at 5 k-points): 9 s on 4 vCPUs (AMD EPYC).", "Together these used 10 vCPU-minutes."]}}